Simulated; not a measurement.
{"formula": "Cu2InGaTe2Se2", "space_group": "C2", "property": "point defect", "of": {"defect": "Ga vacancy"}, "method": {"name": "r²SCAN+rVV10 supercell at one k-point, searched from several starting structures in PBEsol, corrected for its size, and set against HSE06's band edges", "program": "VASP 6.6.1, with our DFT code for the band edges and the permittivity, and pydefect 0.10.1 for the correction", "known_error": "This sort of defect wasn't checked systematically, but donors' levels deeper than 0.1 eV were 0.4 eV from measured ones on average, and anion vacancies' 0.6 eV; formation energies were 0.5 eV off for Schottky and Frenkel pairs, nearly all in halides, and a like calculation of neutral oxygen vacancies was 0.8 eV off."}, "notes": ["The remaining notes are on the crystal's structure and ground state.", "r²SCAN+rVV10 puts Cu's and Ag's filled d levels too high, so such a compound's gap is typically 0.6 to 1.1 eV too narrow, and can close.", "With spin–orbit coupling a gap in r²SCAN+rVV10 is usually too narrow, so it needn't be nearer the real one than the gap without."], "caution": "Some of these results are doubtful; see the notes after them.", "structure": {"cell": {"a": 8.336, "b": 11.744, "c": 5.893, "beta": 134.89}, "sites": [["Cu", "2a", 0, 0, 0], ["Cu", "2b", 0, 0.2748, 0.5], ["In", "2a", 0, 0.5055, 0], ["Ga", "2b", 0, 0.769, 0.5], ["Te", "4c", 0.2236, 0.1433, 0.9858], ["Se", "4c", 0.2354, 0.8826, 0.4725]], "relaxed_in": "r²SCAN+rVV10", "starting_structure": "a calculated one from the Materials Project"}, "values": {"host_band_gap_eV": 0.97, "stable_charges": [0, -1, -2, -3], "further_charges_may_be_stable": true, "transition_levels": [{"charges": "0/-1", "above_valence_band_eV": null, "below_conduction_band_eV": null}, {"charges": "-1/-2", "above_valence_band_eV": 0.32, "below_conduction_band_eV": 0.66}, {"charges": "-2/-3", "above_valence_band_eV": 0.68, "below_conduction_band_eV": 0.29}], "formation_energy_with_fermi_level_at_valence_band_top_eV": {"0": null, "-1": 2.0, "-2": 2.32, "-3": 3.0}, "formation_energy_with_fermi_level_in_mid_gap_eV": 1.35, "growth_for_these_energies": {"favours_the_defect": "most", "chemical_potentials_from_elements_at_0_K_eV": {"Ga": -1.29}, "in_equilibrium_with": ["the phases into which the crystal would decompose, in its place", "elemental Te", "solid CuGaSe₂ from the Materials Project", "solid CuInTe₂ from the Materials Project", "solid CuTe from the Materials Project", "solid CuInSe₂ from the Materials Project"]}, "opposite_growth": {"chemical_potentials_from_elements_at_0_K_eV": {"Ga": -0.47}, "in_equilibrium_with": ["the phases into which the crystal would decompose, in its place", "solid CuGaSe₂ from the Materials Project", "solid Cu₅Ga (structure by analogy)", "solid GaSe from the Materials Project"], "adds_to_formation_energy_eV": 0.82}, "unpaired_electrons": {"-1": null, "-2": 1, "-3": 0}}, "ground_state": {"method": "r²SCAN+rVV10", "program": "our DFT code", "energy_above_hull_meV_per_atom": 34, "magnetic_order": "none"}, "notes_on_the_results": {"notes": ["Charges from +1 to −3 were calculated, in a supercell of 48 atoms whose images lie 11.0 Å apart. There, at one mean-value k-point, away from Γ, VASP relaxed 30 defect structures with PBEsol, and then, with r²SCAN+rVV10, the best at each charge that the defect held. A relaxation stops, often at its first step in the second functional, once it is predicted to gain under 4 meV more in the first or 8 meV in the second, and that gain is counted. One that runs out of steps may have up to 50 meV left. The size correction (after Kumagai and Oba) uses a static permittivity of 12.0 to 12.6 by axis, from our DFT code's perturbation theory with r²SCAN. That functional gives this crystal a direct gap of only 0.38 eV, so the permittivity is a rough one, from a coarse k-mesh that avoids the points of high symmetry.", "Aligned by the mean electrostatic potential, HSE06's valence-band top lies 0.43 eV below r²SCAN+rVV10's, and its conduction-band bottom 0.20 eV above r²SCAN+rVV10's, whose gap is 0.35 eV with the supercell's settings. These values leave out spin–orbit coupling, which narrows the ground state's gap by 0.11 eV. Unless it is said below, a deep level stays put while those edges move, so its depth changes by that edge's shift.", "The level (0/−1) isn't given: a further hole may well be held like the one before it, but this method can't show how deeply. It isn't known whether the defect can turn positive. At a charge of −1 and −2 the hole has a wide orbital made of the band's own states, so that hole's energy is counted from the valence-band top, and moves with it from r²SCAN to HSE06.", "At a charge of −3, its 2 nearest Se (at first 2.47 Å away) move about 0.05 Å inwards, and its 2 nearest Te (at first 2.61 Å away) move about 0.3 Å inwards. At a charge of −2, with one unpaired electron and 45% of the atoms' spin on two Te and two Cu, its 2 nearest Se (at first 2.47 Å away) move by under 0.05 Å on average, and its 2 nearest Te (at first 2.61 Å away) move about 0.3 Å inwards. At a charge of −1, with two unpaired electrons and 55% of the atoms' spin on two Te, five Cu and one Se, its 2 nearest Se (at first 2.47 Å away) move by under 0.05 Å on average, and its 2 nearest Te (at first 2.61 Å away) move about 0.3 Å inwards.", "These energies put the crystal 34 meV per atom above its competing phases of other formulas, so it is taken as level with them, which narrows the chemical potentials' range or fixes them.", "The following capture's numbers are only for information, and aren't settled, since a carrier has a wide orbital, which so small a cell confines. At a charge of −1 the defect can capture an electron from the conduction-band bottom, which frees 0.66 eV. The atoms then move, by 1.4 amu^½ Å in mass-weighted distance, and give 0.04 eV to phonons, so the emission peaks at 0.61 eV. Of that relaxation, 0.02 eV is the correction for the cell's size, mostly for the ions' polarisation beyond it. The motion and its forces are only those within the cell. They relax too little within the cell for the phonons' energy to be told from noise, but by a classical estimate the band is 0.11 eV wide at half its height at 300 K. As it came, that energy is 17 meV, for a Huang–Rhys factor of 2.7, which is only for information. The two states' parabolas cross 2.1 eV up, which is the classical barrier to capture without light. Any error in HSE06's gap passes into these energies.", "At a charge of −1 or above, the vacancy's holes can bond the anions around it in many ways. So further starting structures brought those anions together, or moved one towards the empty site. The most promising new structures, if any, were also relaxed in r²SCAN+rVV10, and count where it finds them clearly lower. A still lower one isn't ruled out. The spin isn't settled, since with no unpaired electrons the charge of −1 lies only about 0.02 eV higher than with two. That near the conduction-band bottom, and at so high a charge, (−2/−3) may not lie in the gap at all, given the error of the correction for the cell's size.", "These further numbers aren't settled. By r²SCAN+rVV10's own states, at +1, 0, −1, −2 and −3, (0/−1) lies 1.42 eV inside the valence band. A carrier in a wide orbital is counted from its band edge there, and moves with it from r²SCAN to HSE06. The energy of so spread a hole depends on the cell. At its one k-point, the perfect crystal's highest filled level lies 0.16 eV below the valence-band top.", "These numbers aren't settled, and are only for information. With the Fermi level at the valence-band top, the formation energy came out at 1.97 eV or less at a charge of 0. A bound isn't a run's energy, but that of the next charge with a weakly bound carrier added.", "With the Fermi level at the valence-band top, the formation energy is 3.49 eV at a charge of +1. By these runs that charge is never stable, and in a larger cell the defect may not keep it.", "The size correction reaches 1.7 eV, so the energy at a charge of −3 is less sure. Each charge's spin was chosen at a k-point that splits degenerate levels, and in PBEsol unless another came close there, so a higher one may be the true one."]}, "run_times": {"this_property": ["Our DFT code, r²SCAN single point, 2 runs (8 atoms): 21 s (48 k-points) and 23 s (200 k-points) on 4 vCPUs.", "Our DFT code, r²SCAN single point with band energies (8 atoms, 128 k-points, bands at 180 k-points): 18 s on 16 vCPUs (AMD EPYC).", "Our DFT code, r²SCAN single point with band energies, 2 runs (8 atoms): 15 s (128 k-points, bands at 5 k-points) and 19 s (112 k-points, bands at 4 k-points) on 4 vCPUs.", "Our DFT code, HSE06 single point with band energies (8 atoms, 75 k-points, bands at 2 k-points): 2.3 min on 16 vCPUs (AMD EPYC).", "Our DFT code, HSE06 single point (8 atoms, 75 k-points): 77 s on 16 vCPUs (AMD EPYC).", "Our DFT code, r²SCAN DFPT permittivity and Born charges with their ground state (8 atoms, 45 k-points): 8.3 min on 4 vCPUs (Intel Xeon 6975P-C).", "Our DFT code, r²SCAN DFPT Γ-point phonons with their ground state (8 atoms, 45 k-points): 45 min on 4 vCPUs (Intel Xeon 6975P-C).", "pydefect, finite-size charge corrections, 34 runs: 2 to 3 s each on 4 vCPUs, summing to 74 s.", "Its runs, timed or not, include those on the perfect crystal, and any on an element, but not those behind its hull of competing phases."]}}